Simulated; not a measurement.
{"formula": "SrAu11Ga", "space_group": "C2/m", "property": "Mössbauer parameters", "of": {"nucleus": "197Au"}, "method": {"name": "r²SCAN", "program": "dft", "known_error": "Those of linear gold(I) were 11 to 38% too small, and those of square-planar gold(III) up to 1.9 mm/s off, most of all where the measured one is near zero."}, "notes": ["Spin–orbit coupling is left out, which can move the gradients at and beside Au. In our tests it moved some heavy elements' by next to nothing, and Bi's in Bi₂Se₃ by over half.", "Where the asymmetry is near 1, the signs and Vzz's axis say little."], "values": {"sites": {"Au1": {"isomer_shift_mm_per_s": null, "quadrupole_splitting_mm_per_s": -1.75, "Vzz_1e21_V_per_m2": -14.7, "asymmetry": 0.89, "Vzz_axis": "along b"}, "Au2": {"isomer_shift_mm_per_s": null, "quadrupole_splitting_mm_per_s": 2.36, "Vzz_1e21_V_per_m2": 20.2, "asymmetry": 0.8, "Vzz_axis": "at 67° to its shortest bond (to Au)"}, "Au3": {"isomer_shift_mm_per_s": null, "quadrupole_splitting_mm_per_s": -1.8, "Vzz_1e21_V_per_m2": -16.9, "asymmetry": 0.21, "Vzz_axis": "at 35° to its shortest bond (to Ga)"}, "Au4": {"isomer_shift_mm_per_s": null, "quadrupole_splitting_mm_per_s": -1.44, "Vzz_1e21_V_per_m2": -12.9, "asymmetry": 0.6, "Vzz_axis": "at 24° to its shortest bond (to Au)"}}}, "structure": {"cell": {"a": 5.509, "b": 13.277, "c": 7.109, "beta": 106.5}, "sites": [["Sr", "2a", 0, 0, 0], ["Au", "2c", 0, 0, 0.5], ["Au", "4e", 0.25, 0.25, 0], ["Au", "8j", 0.073, 0.3935, 0.2231], ["Au", "8j", 0.1331, 0.1791, 0.349], ["Ga", "2d", 0, 0.5, 0.5]], "relaxed_in": "r²SCAN", "starting_structure": "a calculated one from the Alexandria database"}, "ground_state": {"method": "r²SCAN", "program": "dft", "energy_above_hull_meV_per_atom": 7, "magnetic_order": "none"}, "notes_on_the_results": {"notes": ["The parameters are for atoms at rest. Velocities are for the γ ray of 77.3 keV. The splitting has the sign of eQVzz, for the ground level's tabulated quadrupole moment Q of +547 mb (Stone, IAEA, INDC(NDS)-0833, 2021). A site's number counts its element's sites in the structure's order.", "At Au1 the isomer shift comes out as +0.73 mm/s.", "At Au2 the isomer shift comes out as +0.36 mm/s.", "At Au3 the isomer shift comes out as +1.05 mm/s.", "At Au4 the isomer shift comes out as +0.28 mm/s.", "By Löwdin's projections in the DFT code, Au1's d orbitals hold 9.70 electrons, and dxy + dx²−y² − (dxz + dyz)/2 − dz² is 0.00, with z along the axis of Vzz; Au2's d orbitals hold 9.73 electrons, and dxy + dx²−y² − (dxz + dyz)/2 − dz² is −0.02, with z along the axis of Vzz; Au3's d orbitals hold 9.72 electrons, and dxy + dx²−y² − (dxz + dyz)/2 − dz² is +0.05, with z along the axis of Vzz. These counts move charge from anions to cations, so they compare only between sites with like neighbours, and to about 0.03 electron. A positive imbalance makes Vzz more positive, but uneven p orbitals, which aren't counted, often outweigh it.", "The isomer shift is against a source in Pt, from the density at the nucleus by a straight line that is fitted to the measured shifts of 12 sites. It misses those by nearly a fifth of their range, so the shift isn't given as a value."]}, "run_times": {"this_property": ["r²SCAN single point with electric field gradients (13 atoms, 756 k-points): 85 s on 16 vCPUs (Intel Xeon).", "r²SCAN single point with electric field gradients on a coarser k-mesh as a check (13 atoms, 420 k-points): 2.9 min on 4 vCPUs (Intel Xeon).", "r²SCAN single point (13 atoms, 420 k-points): 33 s on 16 vCPUs (AMD EPYC).", "Together these used 43 vCPU-minutes."]}}